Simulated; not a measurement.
{"material": "amorphous Sn₆₂Ga₂₆W₁₂ oxide", "nominal_atomic_percent": {"Ga": 8.7, "O": 66.56, "Sn": 20.74, "W": 4.01}, "how_its_cells_were_made": "The learned potential PET-MAD-S 1.6 cooled 6 melts of about 100 atoms (starting temperature 3300 to 3500 K) at 72 to 78 K/ps, with its pressure corrected to DFT's, to 45% of their starting temperature, and then to 300 K in a few ps. VASP, in r²SCAN+rVV10 without spin, then relaxed each glass's atoms and volume at 0 K. Springs kept the hot anions from pairing. So fast a quench leaves more disorder than a real glass has, and the composition may really crystallise or unmix.", "cell": "Number 2 of 6. One cell's values scatter about the glass's.", "atoms_in_the_cell": {"Ga": 10, "O": 69, "Sn": 21, "W": 4}, "structure": {"method": "A learned potential's quench, last relaxed in r²SCAN+rVV10 by our DFT code.", "cubic_cell_side_angstrom": 11.055, "positions_angstrom": {"Ga": [[2.96, 3.35, 6.92], [5.1, 5.47, 6.59], [1.24, 1.49, 4.44], [7.31, 6.84, 5.52], [3.77, 8.35, 10.32], [4.44, 5.49, 0.75], [10.18, 7.11, 5.23], [8.67, 7.83, 9.92], [8.32, 4.25, 3.81], [5.92, 6.98, 9.19]], "O": [[9.75, 3.81, 7.21], [8.79, 10.62, 4.88], [3.38, 0.48, 9.67], [6.9, 0.1, 0.13], [1.56, 4.83, 4.29], [0.44, 10.58, 10.37], [9.7, 5.33, 4.66], [8.83, 7.69, 6.33], [8.36, 8.2, 0.87], [4.47, 8.16, 8.6], [1.22, 0.64, 7.69], [5.68, 10.63, 8.49], [8.38, 2.47, 0.55], [4.77, 9.74, 11.01], [1.69, 2.37, 2.87], [2.99, 3.26, 8.9], [7.13, 3.11, 8.17], [2.94, 8.31, 6.29], [6.64, 3.36, 2.65], [4.85, 9.69, 4.77], [2.62, 5.79, 1.06], [10.42, 7.5, 10.69], [1.98, 8.24, 10.78], [7.31, 5.23, 6.58], [5.7, 7.22, 6.48], [5.28, 4.04, 5.3], [4.88, 6.97, 10.76], [9.83, 8.09, 3.7], [6.02, 9.6, 2.45], [3.66, 8.39, 1.96], [2.41, 2.41, 0.38], [3.76, 3.92, 2.38], [3.67, 10.69, 6.94], [5.94, 1.89, 9.9], [10.77, 2.22, 5.26], [7.11, 5.58, 4.04], [9.71, 8.98, 8.79], [2.4, 10.99, 1.66], [6.01, 0.94, 5.42], [2.75, 2.08, 5.51], [3.24, 5.22, 6.59], [5.3, 5.36, 8.44], [11.02, 2.25, 9.48], [6.97, 9.64, 6.48], [9.46, 3.13, 2.84], [0.3, 8.9, 1.78], [4.14, 6.43, 4.29], [0.53, 6.37, 6.19], [9.34, 4.44, 10.08], [1.93, 10.77, 4.75], [10.89, 0.4, 3.38], [1.11, 3.43, 7.07], [6.95, 8.57, 9.82], [4.16, 1.24, 3.36], [8.94, 5.42, 1.57], [1.29, 8.86, 8.35], [5.31, 4.15, 11.01], [9.23, 0.58, 7.39], [6.9, 8.12, 4.19], [7.79, 6.37, 9.16], [4.76, 2.68, 7.31], [1.62, 7.94, 3.9], [10.99, 9.37, 5.89], [7.59, 0.65, 2.93], [0.45, 6.2, 2.14], [5.49, 6.23, 2.11], [8.11, 2.78, 5.06], [0.21, 3.76, 0.97], [4.81, 1.29, 0.95]], "Sn": [[9.89, 7.31, 1.79], [4.03, 0.57, 5.18], [4.97, 9.08, 6.88], [1.72, 4.39, 2.29], [9.01, 9.75, 6.82], [8.31, 4.69, 8.23], [6.72, 1.75, 1.45], [6.87, 10.21, 4.38], [2.39, 6.61, 5.34], [9.21, 1.4, 3.97], [0.06, 4.37, 5.69], [0.31, 9.56, 3.78], [1.76, 9.97, 6.71], [10.66, 1.94, 7.54], [5.07, 7.94, 3.26], [1.91, 7.6, 1.82], [5.32, 4.69, 3.41], [6.52, 2.71, 6.26], [5.03, 3.51, 9.18], [1.84, 1.77, 9.62], [6.67, 9.25, 0.64]], "W": [[3.13, 1.46, 1.83], [9.5, 3.9, 0.73], [0.39, 8.94, 9.87], [5.17, 0.28, 9.97]]}}, "density": {"method": "The volume that VASP's r²SCAN+rVV10 gave after the learned potential's quench.", "known_error": "It was 4% from the measured density (root mean square) in 45 oxide glasses and dense films.", "g_per_cm3": 6.18}, "thermal_conductivity": {"method": "Calculated by the harmonic theory of Allen and Feldman, in r²SCAN+rVV10 without spin, by our plane-wave PAW DFT code. That relaxed the cell's atoms again at its volume, to 0.003 eV/Å, and found its force constants by perturbation theory, at 500 eV and Γ. They were interpolated to 4×4×4 wavevectors, with the long-ranged forces of the Born charges. A mode's diffusivity sums its couplings to the others by the heat flux, and we gave that sum's delta function a Gaussian's standard deviation of 1.1 meV, which is four spacings of the lower half of the modes. The modes have Bose–Einstein statistics, and the structure is frozen at every temperature. Anharmonicity, the long free paths of sound waves, any electrons' heat and a film's interfaces are left out.", "known_error": "It usually reads low, and it failed its check on films. For about 55 bulk oxide glasses at room temperature, it gave a median 0.8 of the measured value, and 0.65 to 1.1 for eight in ten. About a quarter of those were measured as diffusivities, which we multiplied by our own heat capacities. For 19 oxide and nitride films the median was 0.8 too, but that range was 0.5 to 1.6, and it predicted the changes between one laboratory's films no better than assuming none. In–Zn and In–Ga–Zn oxides read 0.45 to 0.75, and no oxide of Hf or Zr could be checked. Other temperatures are nearly unchecked, and the cold values can be much lower still, as Si₃N₄'s was at 100 K.", "at_300_k_w_per_m_k": 0.708, "along_x_y_and_z_at_300_k_w_per_m_k": [0.738, 0.698, 0.689], "by_temperature_w_per_m_k": {"100 K": 0.379, "150 K": 0.507, "200 K": 0.598, "250 K": 0.662, "300 K": 0.708, "400 K": 0.766, "500 K": 0.798, "600 K": 0.818}}, "dielectric_response": {"method": "Perturbation theory in r²SCAN+rVV10 by our DFT code, on a shifted 2×2×2 mesh, with the ions' part from the harmonic modes at Γ. One soft mode can dominate that part in a cell.", "known_error": "These weren't themselves checked against measurements. In 356 oxide cells both constants were a median 2% above those of a method in VASP, whose static constant erred by about 25% against measured oxides. That one was 1.6 to 1.8 times too high for five of nine films with much La or Zr, and only 0.4 to 0.6 of the four highest measured constants, those of Nb₂O₅, SrTa₂O₆, LaLuO₃ and a bismuth borate.", "electronic_dielectric_constant": 4.01, "static_dielectric_constant": 13.8, "mean_born_charges_e": {"Ga": 3.06, "O": -2.03, "Sn": 4.18, "W": 5.42}}, "run_times": ["r²SCAN+rVV10 relaxation, perturbation theory with a field and Allen–Feldman sums in our DFT code (104 atoms): 663 s on 16 vCPUs (AMD EPYC)."]}